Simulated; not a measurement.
{"formula": "CsInAl2Br8", "space_group": "R-3", "property": "refractive index and optical absorption", "method": {"name": "r²SCAN+rVV10 by independent particles, moved to HSE06's gap, without excitons, local fields, phonons or spin–orbit coupling", "program": "dft", "known_error": "In our tests on 54 crystals with direct gaps over 1.2 eV, it missed the refractive index measured below the gap by 3% on average, while Abbe numbers were about a quarter too high, and absorption near the edge was often only half the measured."}, "notes": ["The onsets rest on HSE06's gap, which is too narrow in such halides, and leave out excitons, which lower a real edge and so take back part of that error. In our tests on five, that gap lay from 1.5 eV under the measured edge of absorption to 0.3 above it.", "Coordinates of k are in the reciprocal axes of the conventional cell.", "The remaining notes are on the crystal's structure and ground state.", "The gap of a halide in r²SCAN+rVV10 is typically 25 to 35% too narrow, by our tests."], "structure": {"cell": {"a": 7.019, "c": 29.383}, "sites": [["Cs", "3a", 0, 0, 0], ["In", "3b", 0, 0, 0.5], ["Al", "6c", 0, 0, 0.2563], ["Br", "6c", 0, 0, 0.3347], ["Br", "18f", -0.0009, 0.3878, 0.437]], "relaxed_in": "r²SCAN+rVV10", "starting_structure": "a calculated one from the Alexandria database"}, "values": {"refractive_index_at_long_wavelengths": 1.83, "electronic_permittivity": 3.34, "refractive_index_at_589_nm": 1.87, "refractive_index_at_589_nm_by_polarisation": {"across c": 1.88, "along c": 1.87}, "birefringence_at_long_wavelengths": 0.006, "birefringence_at_589_nm": 0.007, "abbe_number": 24, "onset_of_direct_absorption_at_1_per_μm_eV": 4.48, "onset_above_band_gap_eV": 0.09, "onset_of_direct_absorption_at_10_per_μm_eV": 4.82, "direct_absorption_at_589_nm_per_μm": 0, "efficiency_of_an_ideal_solar_cell_0.5_μm_thick_by_direct_absorption_percent": 0.0}, "ground_state": {"method": "r²SCAN+rVV10", "program": "dft", "energy_above_hull_meV_per_atom": 8, "magnetic_order": "none"}, "notes_on_the_results": {"notes": ["Every transition is moved up by 0.51 eV, which makes the least direct gap 4.45 eV, as in HSE06. The band gap in HSE06 is 4.40 eV, and without phonons nothing is absorbed between the two.", "The transition across r²SCAN+rVV10's least direct gap, at the zone-boundary point k = (0, 0, 1.5), is allowed: its Kane energy 2|p|²/m is 1.53 eV, as a mean over polarisations (0.00 across c and 4.6 along c).", "Some polarisation reaches 1 per μm at 4.45 eV, and at 4.74 eV all of them do, a spread of 0.29 eV. By axis, it is first reached at 4.74 eV across c and 4.45 eV along c.", "Up to 11 eV, the mean ε₂, smoothed by 0.1 eV, has peaks of 4.8 at 5.1 eV, 2.9 at 6.5 eV and 5.1 at 9.0 eV."]}, "run_times": {"this_property": ["HSE06 single point with band energies (12 atoms, 16 k-points, bands at 4 k-points): 26 s on 16 vCPUs (Intel Xeon).", "r²SCAN+rVV10 single point with independent-particle optics (12 atoms, 49 k-points, 114 bands, k·p interpolation between the k-points): 36 s on 4 vCPUs (AMD EPYC).", "r²SCAN+rVV10 single point with independent-particle optics (12 atoms, 49 k-points, 1 k-point for the optics, 34 empty bands): 27 s on 4 vCPUs (AMD EPYC).", "Together these used 11 vCPU-minutes."]}}